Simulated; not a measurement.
{"formula": "Ti12TaSn3", "space_group": "Pmmm", "property": "plasma frequency and Fermi velocity", "method": {"name": "r²SCAN", "program": "The DFT code and BoltzTraP2 26.3.1", "known_error": "In our tests on 28 metals, its plasma frequencies missed the measured ones by 13% in the median and were mostly too high, most of all in the magnets Fe and FeSn, at 1.7 and 2.6 times the measured."}, "notes": ["BoltzTraP2 interpolated the bands from 855 irreducible k-points. The sums over the Fermi surface are at 300 K, without spin–orbit coupling. The plasma frequency is Drude's, unscreened. All electrons are taken to have one mean free path λ, which isn't calculated. Correlations that make electrons heavier are left out.", "These are the figures of the magnetic order that is given, and can change much with that order.", "The remaining notes are on the crystal's structure and ground state.", "r²SCAN can give a metal moments that are too large, or that the real one lacks, and can choose the wrong order."], "caution": "The crystal's structure or ground state is in some doubt; see the notes after the results.", "values": {"plasma_frequency_eV": 2.01, "rms_fermi_velocity_1e5_m_per_s": 1.71, "resistivity_times_mean_free_path_1e-16_ohm_m2": 23.1, "lowest_plasma_frequency_eV": 1.65, "highest_plasma_frequency_eV": 2.37, "resistivity_times_mean_free_path_along_best_axis_1e-16_ohm_m2": 17.6, "resistivity_times_mean_free_path_along_worst_axis_1e-16_ohm_m2": 32.7, "spin_polarisation_of_current_percent": 27}, "structure": {"cell": {"a": 5.243, "b": 5.276, "c": 10.396}, "sites": [["Ti", "2i", 0.2542, 0, 0], ["Ti", "2j", 0.2514, 0, 0.5], ["Ti", "2r", 0, 0.5, 0.1247], ["Ti", "2r", 0, 0.5, 0.3797], ["Ti", "4v", 0.5, 0.2505, 0.2409], ["Ta", "1f", 0.5, 0.5, 0], ["Sn", "1h", 0.5, 0.5, 0.5], ["Sn", "2q", 0, 0, 0.2517]], "relaxed_in": "r²SCAN", "starting_structure": "a calculated one from the Alexandria database"}, "ground_state": {"method": "r²SCAN", "program": "dft", "energy_above_hull_meV_per_atom": 24, "magnetic_order": "ferrimagnetic", "kind_of_order_is_decided_in_this_method": false}, "notes_on_the_results": {"notes": ["The plasma frequency is 2.37 eV along a, 1.97 along b and 1.65 along c, with a root mean square of 2.01.", "The resistivity times λ is 17.6 × 10⁻¹⁶ Ω m² along a, 23.5 along b and 32.7 along c, with a harmonic mean of 23.1.", "The mean plasma frequency is 1.61 eV for the majority spin and 1.21 eV for the minority spin, which add in squares. In these sums the two spins have 0.60 and 0.36 states per eV and atom, with root-mean-square velocities of 1.72 and 1.68 × 10⁵ m/s. With one relaxation time, the current's spin polarisation is 27%, in favour of the majority spin.", "The remaining notes are on the crystal's structure and ground state.", "The magnetic order is undecided, since the lowest states are too close to rank with confidence."]}, "run_times": {"this_property": ["r²SCAN single point with band energies, 8 runs (16 atoms, 384 k-points, spin-polarised): from 59 s (bands at 150 k-points) to 98 s (bands at 427 k-points) on 16 vCPUs (AMD EPYC), summing to 10 min.", "BoltzTraP2, band interpolation and Boltzmann transport, 4 runs (16 atoms): from 5 s (27 bands, 60 irreducible k-points) to 10 s (28 bands, 855 irreducible k-points) on 4 vCPUs (AMD EPYC), summing to 27 s.", "Together these used 2.8 vCPU-hours."]}}